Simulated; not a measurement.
{"formula": "Ti3RuO8", "space_group": "Immm", "property": "pair of antisites", "of": {"defect": "Ru and Ti on each other's sites", "charge": 0}, "method": {"name": "r²SCAN supercell, relaxed in a fixed cell", "program": "dft", "known_error": "It wasn't checked against measurement; in seven tests a larger cell changed it by up to 0.34 eV, and may change it by more where the two atoms aren't neighbours or leave their sites."}, "notes": ["Two nearby atoms of unlike elements, from among Ru and Ti, were exchanged in an antiferromagnetic supercell of 96 atoms that repeats every 11.0 Å, and all atoms were relaxed in the fixed cell.", "An element's sites are numbered in the order in which the structure lists them.", "The remaining notes are on the crystal's structure and ground state.", "Without a U, r²SCAN can turn an insulating oxide or halide with moments into a metal.", "r²SCAN can give a metal moments that are too large, or that the real one lacks, and can choose the wrong order."], "caution": "The crystal's structure or ground state is in some doubt; see the notes after the results.", "structure": {"cell": {"a": 5.95, "b": 6.478, "c": 6.536}, "sites": [["Ti", "2a", 0, 0, 0], ["Ti", "4f", 0.2461, 0.5, 0], ["Ru", "2b", 0, 0.5, 0.5], ["O", "4g", 0, 0.3064, 0], ["O", "4h", 0, 0.1983, 0.5], ["O", "8m", 0.2426, 0, 0.1994]], "relaxed_in": "r²SCAN", "starting_structure": "an ordered model of a disordered alloy, made by putting other elements into a structure from the Materials Project or the Crystallography Open Database and relaxing it with the learned potential PET-OMat"}, "values": {"energy_to_exchange_two_nearby_atoms_eV": -0.29}, "ground_state": {"method": "r²SCAN", "program": "dft", "energy_above_hull_meV_per_atom": 46, "magnetic_order": "antiferromagnetic"}, "notes_on_the_results": {"notes": ["The cheapest pair is Ru–Ti2 (3.57 Å), whose exchange takes −0.29 eV. Since that is below zero, the crystal is lower with some atoms exchanged than in this order.", "The mean distance to the atoms that were nearest to each site goes from 1.99 to 1.96 Å with Ti on Ru's site (6 O) and from 1.96 to 1.99 Å with Ru on Ti2's site (6 O).", "The exchanged atoms' moments: Ru −0.9 μB, against −1.1 on its own site. Each is counted in a sphere whose size follows the atom's shortest bond, so part of a change can come from that. It has a net moment of 0.47 μB.", "The swap is set against the supercell relaxed without it, which lies 0.08 eV under the undistorted crystal. A learned potential (PET-OMat) gave DFT its first guesses. It finds the crystal itself ready to distort, as DFT does, so it didn't look for other minima, and one may be lower. Also relaxed: Ru–Ti1 (2.97 Å), 0.32 eV higher. That comparison is only on the relaxation's coarser k-points.", "The remaining notes are on the crystal's structure and ground state.", "The ground state leaves out spin–orbit coupling, which is strong on Ru, and can change or remove the moments, and with them the order and any gap."]}, "run_times": {"this_property": ["The learned potential PET-OMat, relaxations of a supercell with an antisite pair (96 atoms, 2 defect positions): 1.7 min on 16 vCPUs (AMD EPYC).", "r²SCAN relaxation in a fixed cell, 3 runs (96 atoms, 16 k-points, spin-polarised): from 2.9 min (6 steps) to 4.5 min (11 steps) on 16 vCPUs (AMD EPYC), summing to 11 min.", "r²SCAN single point, 8 runs (spin-polarised): from 42 s (24 atoms, 768 k-points) to 12 min (96 atoms, 192 k-points) on 16 vCPUs (AMD EPYC), summing to 23 min.", "r²SCAN single point (24 atoms, 64 k-points, spin-polarised): 32 s on 4 vCPUs (AMD EPYC).", "r²SCAN single point (96 atoms, 192 k-points, spin-polarised): 7.0 min on 32 vCPUs (AMD EPYC).", "Together these used 13 vCPU-hours.", "Its runs, timed or not, include those on the perfect crystal."]}}